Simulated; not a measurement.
{"formula": "LaCuOTe", "space_group": "P4/nmm", "property": "Seebeck coefficient against doping and temperature", "of": {"carriers": "holes"}, "method": {"name": "Boltzmann equation at a constant relaxation time, on r²SCAN's bands with spin–orbit coupling", "program": "The DFT code and BoltzTraP2 26.3.1", "known_error": "In our only tests with gaps over 1 eV in r²SCAN, on three oxides and TiCoSb, whose gaps reach 2.2 eV, it fell short of all 14 measured coefficients, typically by a third. Our checks add no k-points between the lines that a note describes, so a value can occasionally be off by several times what they show, above all where many bands cross near an edge, as in a supercell."}, "notes": ["Each mass is that of one parabolic band with as many holes and the same conductivity or Seebeck coefficient.", "The values without an axis are for grains of all orientations side by side.", "While one sign of carrier conducts, the coefficient depends on how the relaxation time changes with energy, and not on its length. The second set of values has scattering in proportion to the density of states, which in doped crystals missed measurements by more, nearly always falling short, and sometimes had the wrong sign.", "Doping only moves the Fermi level in the static crystal's bands, which is crude at 10²¹ per cm³. Phonon drag and polarons are left out, and whether the crystal can be so doped or so heated isn't calculated.", "The remaining notes are on the crystal's structure and ground state.", "r²SCAN puts Cu's and Ag's filled d levels too high, so such a compound's gap is typically 0.6 to 1.1 eV too narrow, and can close.", "With spin–orbit coupling a gap in r²SCAN is usually too narrow, so it needn't be nearer the real one than the gap without."], "structure": {"origin_choice": 2, "cell": {"a": 4.178, "c": 9.376}, "sites": [["La", "2c", 0.25, 0.25, 0.3737], ["Cu", "2a", 0.75, 0.25, 0], ["O", "2b", 0.75, 0.25, 0.5], ["Te", "2c", 0.25, 0.25, 0.8266]], "relaxed_in": "r²SCAN", "starting_structure": "a calculated one from the Materials Project"}, "values": {"net_doping_per_cm3": [1e+18, 1e+19, 1e+20, 1e+21], "seebeck_coefficient_microvolt_per_K": {"300 K": [434, 244, 102, 39], "600 K": [552, 357, 182, 74], "900 K": [625, 429, 243, 105]}, "seebeck_coefficient_with_scattering_by_density_of_states_microvolt_per_K": {"300 K": [364, 174, 39, 9], "600 K": [466, 271, 100, 22], "900 K": [532, 336, 153, 41]}, "seebeck_coefficient_by_axis_microvolt_per_K": {"a": {"300 K": [436, 246, 104, 39], "600 K": [554, 359, 184, 75], "900 K": [627, 431, 245, 106]}, "c": {"300 K": [416, 224, 72, 28], "600 K": [518, 322, 148, 45], "900 K": [584, 389, 204, 67]}}, "conductivity_over_relaxation_time_1e18_per_ohm_m_s": {"300 K": [0.051, 0.49, 3.9, 24], "600 K": [0.039, 0.38, 3.4, 23], "900 K": [0.032, 0.32, 3.0, 22]}, "conductivity_over_relaxation_time_by_axis_1e18_per_ohm_m_s": {"a": {"300 K": [0.07, 0.68, 5.5, 34], "600 K": [0.055, 0.54, 4.8, 33], "900 K": [0.045, 0.45, 4.2, 32]}, "c": {"300 K": [0.012, 0.11, 0.73, 2.8], "600 K": [0.0075, 0.073, 0.57, 2.6], "900 K": [0.0052, 0.051, 0.44, 2.3]}}, "undoped_seebeck_coefficient_microvolt_per_K": {"600 K": -187, "900 K": -127}, "undoped_seebeck_coefficient_with_scattering_by_density_of_states_microvolt_per_K": {"600 K": -370, "900 K": -284}, "undoped_seebeck_coefficient_by_axis_microvolt_per_K": {"a": {"600 K": -174, "900 K": -95}, "c": {"600 K": -347, "900 K": -481}}, "undoped_conductivity_over_relaxation_time_1e18_per_ohm_m_s": {"600 K": 1.1e-05, "900 K": 0.0015}, "undoped_conductivity_over_relaxation_time_by_axis_1e18_per_ohm_m_s": {"a": {"600 K": 1.5e-05, "900 K": 0.002}, "c": {"600 K": 2.5e-06, "900 K": 0.00036}}, "undoped_carriers_of_each_sign_per_cm3": {"600 K": 120000000000000.0, "900 K": 1.9e+16}, "fermi_level_below_the_valence_band_top_eV": {"300 K": [-0.06, 0.0, 0.1, 0.32], "600 K": [-0.2, -0.08, 0.06, 0.31], "900 K": [-0.36, -0.18, 0.01, 0.29]}, "conductivity_mass_in_electron_masses": {"300 K": [0.56, 0.58, 0.72, 1.2], "600 K": [0.72, 0.74, 0.83, 1.2], "900 K": [0.88, 0.89, 0.95, 1.3]}, "seebeck_mass_in_electron_masses": {"300 K": [0.63, 0.65, 0.79, 1.3], "600 K": [0.79, 0.8, 0.88, 1.3], "900 K": [0.93, 0.94, 0.99, 1.3]}, "highest_power_factor_over_relaxation_time_1e10_W_per_m_K2_s": {"300 K": 4.1, "600 K": 13, "900 K": 25}, "doping_at_that_power_factor_per_cm3": {"300 K": 8e+19, "600 K": 9e+20, "900 K": 8e+20}, "seebeck_coefficient_at_that_power_factor_microvolt_per_K": {"300 K": 112, "600 K": 79, "900 K": 118}, "with_a_coefficient_of_at_least_100_microvolt_per_K": {"highest_power_factor_over_relaxation_time_1e10_W_per_m_K2_s": {"600 K": 13}, "doping_at_that_power_factor_per_cm3": {"600 K": 5e+20}, "seebeck_coefficient_at_that_power_factor_microvolt_per_K": {"600 K": 100}}, "gap_of_these_bands_eV": 1.32}, "ground_state": {"method": "r²SCAN", "program": "dft", "energy_above_hull_meV_per_atom": 9, "magnetic_order": "none"}, "notes_on_the_results": {"notes": ["The bands have a gap of 1.32 eV, against a gap of 1.48 eV without spin–orbit coupling. r²SCAN puts empty f bands too low and filled ones too high, so these results would be unreliable if the narrow f bands of La lay near a band edge, which this calculation doesn't tell.", "Within 0.3 eV of their top, the valence bands have maxima at Γ (one valley) and at Γ (one valley, 0.28 eV lower).", "The sums count the calculated bands' states within 1.2 eV of the band edges, with BoltzTraP2's limit on the Fermi function's argument (fd._FD_XMAX) set to 60. For the second set, our script finds the mean squared velocity at each energy in bins of 0.005 meV, on up to eight randomly shifted k-meshes.", "BoltzTraP2 interpolated the bands from 459 k-points that symmetry leaves distinct, and misses further points near the edges by about 1 meV. The crystal's lattice planes lie up to 9.4 Å apart, so each k-point near a band edge was put on a line of 16 across the zone, at right angles to those planes. As a check, the sums were repeated with lines of half as many, and with a Fourier series that is smoother from one line to the next, each time with other random shifts. That changes the given tables of Seebeck coefficients and conductivities by 1% or less, with a coefficient's size taken as at least 86 μV/K and at most 500.", "The undoped values hang on the gap, and the coefficient above all on the assumption that electrons and holes have the same relaxation time. At 600 and 900 K they hold only for a perfect crystal, since a real one's defects can outnumber so few carriers. At 300 K so few carriers cross the gap that they aren't given.", "The highest power factor is sought among the dopings of 10¹⁷ to 10²¹ per cm³ that give the coefficient the carriers' own sign, and leave the Fermi level within 0.5 eV of the gap. At 600 K its coefficient is under 100 μV/K in size, so the carriers' own conduction of heat would leave a poor thermoelectric."]}, "run_times": {"this_property": ["r²SCAN+SOC single point with band energies, 3 runs (8 atoms, 64 k-points): from 13 s (bands at 40 k-points) to 15 s (bands at 39 k-points) on 16 vCPUs (AMD EPYC), summing to 42 s.", "r²SCAN+SOC single point with band energies, 2 runs (8 atoms, 64 k-points, bands at 179 k-points): 2.8 to 3.6 min each on 4 vCPUs (Intel Xeon).", "BoltzTraP2, band interpolation and Boltzmann transport, 3 runs (8 atoms, 9 bands): from 11 s (247 irreducible k-points) to 16 s (459 irreducible k-points) on 4 vCPUs (Intel Xeon), summing to 41 s.", "BoltzTraP2, band interpolation and search for valleys (8 atoms, 9 bands, 107 irreducible k-points): 2 s on 4 vCPUs (Intel Xeon).", "Together these used 40 vCPU-minutes."]}}